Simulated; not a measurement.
{"formula": "BaCoN", "space_group": "Pnma", "property": "magnetic ordering temperature, exchange couplings and magnons", "method": {"name": "r²SCAN linear response, with a classical Monte Carlo", "program": "The DFT code and UppASD 6.0.2"}, "notes": ["The spins are turned slightly, with all the electrons free to relax, and the energy is mapped on E = −Σ J e·e over pairs of unit vectors, so a positive J favours parallel spins.", "The Curie–Weiss temperature is much rougher than an ordering temperature, and can have the wrong sign where couplings compete.", "A coupling's neighbours are the number of such pairs that an atom of its first site has, on average.", "An element's sites are numbered as they come in the structure.", "The remaining notes are on the crystal's structure and ground state.", "r²SCAN can choose the wrong magnetic order, or give one to a crystal that really has none."], "caution": "Some of these results are doubtful; see the notes after them.", "structure": {"cell": {"a": 9.59, "b": 23.654, "c": 5.475}, "sites": [["Ba", "4c", -0.0021, 0.25, 0.0018], ["Ba", "8d", 0.1594, 0.5492, 0.4946], ["Ba", "8d", 0.169, 0.1515, 0.4595], ["Co", "4a", 0, 0, 0], ["Co", "8d", 0.0079, 0.6033, 0.0395], ["Co", "8d", 0.1557, 0.6984, 0.4626], ["N", "4c", 0.2717, 0.25, 0.1694], ["N", "8d", 0.0693, 0.0576, 0.1834], ["N", "8d", 0.0834, 0.6493, 0.2559]], "relaxed_in": "r²SCAN", "starting_structure": "a calculated one from the Materials Project"}, "values": {"neel_temperature_K": 174, "mean_field_temperature_K": 883, "curie_weiss_temperature_K": -575, "model_keeps_the_order": true, "magnon_bandwidth_meV": 252, "fastest_magnon_speed_km_per_s": 44, "slowest_magnon_speed_km_per_s": 21, "mean_spins_with_what_they_induce_μB": {"Co1": 1.73, "Co2": 1.4, "Co3": 1.42}, "chief_couplings": [{"pair": "Co3–Co3", "distance_Å": 2.44, "neighbours": 1, "spins": "opposed", "J_meV": -19.7}, {"pair": "Co1–Co2", "distance_Å": 2.45, "neighbours": 2, "spins": "opposed", "J_meV": -24.6}, {"pair": "Co2–Co3", "distance_Å": 3.53, "neighbours": 1, "spins": "opposed", "J_meV": -194.3}, {"pair": "Co2–Co3", "distance_Å": 4.06, "neighbours": 1, "spins": "opposed", "J_meV": -1.4}, {"pair": "Co2–Co3", "distance_Å": 4.13, "neighbours": 1, "spins": "opposed", "J_meV": -1.4}, {"pair": "Co2–Co3", "distance_Å": 5.42, "neighbours": 1, "spins": "parallel", "J_meV": 4.0}, {"pair": "Co2–Co2", "distance_Å": 4.91, "neighbours": 1, "spins": "parallel", "J_meV": 7.8}, {"pair": "Co1–Co3", "distance_Å": 5.54, "neighbours": 2, "spins": "parallel", "J_meV": 8.7}]}, "ground_state": {"method": "r²SCAN", "program": "dft", "energy_above_hull_meV_per_atom": 0, "magnetic_order": "antiferromagnetic"}, "notes_on_the_results": {"notes": ["In this calculation it is an insulator, with a gap of 0.24 eV. That is judged on a k-mesh, between whose points so narrow a gap may close.", "All of one atom's couplings add up to: Co1 +70.5, Co2 +243, Co3 +238 meV. In such a sum each counts as positive where it favours this order. The model fades them out between 7 and 14 Å, and each sum is of the faded ones, though the chief couplings are given whole. In the model, parallel spins lie 184 meV per spin above this order, with the structure held.", "In the model this order is stable against every small turn, so no spiral, canting or other order lies lower.", "The magnons are from linear spin-wave theory without anisotropy. The highest magnons lie above this calculation's gap of about 0.24 eV, though the theory assumes that they lie far below the electrons' own excitations. So their bandwidth may be far too high.", "The response is on a k-mesh of 24 points, with a smearing of 0.05 eV.", "With the same couplings, quantum spins that all had one S would have mean-field and Curie–Weiss temperatures (S + 1)/S times as large as these classical ones. But the model's moments differ in size, and if the real spins do too, no such factor holds.", "The remaining notes are on the crystal's structure and ground state.", "Calculated moments can open a gap as narrow as this crystal's in one that is really a metal, as r²SCAN's do in TaSe₂, though a real gap may also be wider."]}, "run_times": {"this_property": ["r²SCAN single point (60 atoms, 18 k-points, spin-polarised, light settings): 45 s on 16 vCPUs (AMD EPYC).", "r²SCAN single point with exchange couplings (60 atoms, 24 k-points, spin-polarised): 11 min on 60 vCPUs (Intel Xeon).", "UppASD, classical Heisenberg Monte Carlo temperature scan with the model's ground state and spin waves (20 spins and 1,748 couplings per cell, supercells of some thousands of spins): 2.1 min on 2 vCPUs (AMD EPYC).", "Together these used 11 vCPU-hours."]}}